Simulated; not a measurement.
{"formula": "CaYCuGa", "space_group": "F-43m", "property": "Bader charges", "method": {"name": "r²SCAN, with Bader's analysis of the density", "program": "our DFT code", "known_error": "In our tests on over 100 crystals, our DFT code's and VASP's mean charges of an element differed by 0.01 e in the median, and by about 0.3 e at most, in perchlorates, where our DFT code's match a calculation with all the electrons."}, "notes": ["A Bader charge is not an oxidation state: in a salt it's usually smaller, and in an alloy it also counts how the atoms share the space.", "Our own script averages the atoms' charges, and gives any maximum of the density on a bond between two like atoms of a non-metal or metalloid to those atoms.", "Electrons between the atoms, as in an electride, count as an atom's unless the density has a maximum there."], "structure": {"cell": {"a": 7.092}, "sites": [["Ca", "4a", 0, 0, 0], ["Y", "4b", 0.5, 0.5, 0.5], ["Cu", "4c", 0.25, 0.25, 0.25], ["Ga", "4d", 0.75, 0.75, 0.75]], "relaxed_in": "r²SCAN", "starting_structure": "a calculated one from the Alexandria database"}, "values": {"mean_charges_e": {"Ca": 1.31, "Y": 1.51, "Cu": -1.19, "Ga": -1.63}, "mean_basin_volumes_Å3": {"Ca": 13.8, "Y": 17.8, "Cu": 26.0, "Ga": 31.5}}, "ground_state": {"method": "r²SCAN", "program": "our DFT code", "energy_above_hull_meV_per_atom": 90, "magnetic_order": "none"}, "run_times": {"this_property": ["Our DFT code, r²SCAN single point with Bader charges (4 atoms, 13×13×13 k-mesh): 15 s on 4 vCPUs (AMD EPYC)."]}}